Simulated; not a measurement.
{"formula": "Y3Ni7Rh2", "space_group": "R-3m", "property": "orbital make-up of the electronic states", "method": {"name": "r²SCAN, with Löwdin's projections of the states", "program": "our DFT code", "known_error": "In our tests on 61 crystals, our DFT code and VASP agreed within 0.05 eV on a centre and 1 point on a share nine times in ten, but another choice of orbitals often changes a share by 10 to 60% of itself, and typically moves a centre by 0.1 eV, or by 0.3 for an early metal's d and 0.7 for a metal's p."}, "notes": ["Our DFT code projects the states on free atoms' orbitals, made orthogonal by Löwdin's method, and our own script averages over energy, so counts and shares are approximate.", "A shell's centre is the mean energy of the middle 80% of its filled states, over all its element's atoms, and its marks are the means around their 10% and 90% points. Its count includes its share of the bonds, so a formally empty shell has one too.", "Energies are from the Fermi level, and states are counted down to −12 eV, or −17 for Y 4d. A shell may have gaps between its marks, so its centre is a mean and needn't be a level. Weight in a distant band can pull a mark far out, and the centre too.", "Densities of states are of both spins, and are converged to about 5%, except beside narrow peaks and in dips. Those at the Fermi level are averaged over about 0.1 eV, so beside a steep edge they take in its tail.", "The rest of the states lies in shells that aren't named, such as most elements' outer s, or in no orbital, as between the atoms. Most metals' empty p shells aren't projected on, so their neighbours' counts and shares take in part of that weight.", "The d shell of Y is wide enough to take in part of the neighbours' states, so its weight in the filled states and at the Fermi level can be too high."], "caution": "The crystal's structure or ground state is in some doubt; see the notes after the results.", "values": {"filled_shells": {"Y 4d": {"electrons_per_atom": 2.2, "centre_eV": -2.66, "lower_mark_eV": -4.7, "upper_mark_eV": -0.8}, "Ni 3d": {"electrons_per_atom": 8.8, "centre_eV": -1.93, "lower_mark_eV": -3.4, "upper_mark_eV": -0.7}, "Rh 4d": {"electrons_per_atom": 8.4, "centre_eV": -2.66, "lower_mark_eV": -4.4, "upper_mark_eV": -0.5}}, "states_at_the_fermi_level_per_eV_per_atom": 0.9, "mean_states_per_eV_per_atom_in_ranges_from_the_fermi_level": {"−1.5 to 0 eV": 1.66, "−0.3 to 0 eV": 0.9, "0 to 0.3 eV": 0.74, "0 to 1.5 eV": 0.62}, "shares_at_the_fermi_level_percent": {"Ni 3d": 47, "Rh 4d": 27, "Y 4d": 12, "the rest": 14}, "states_at_the_fermi_level_per_eV_per_atom_of_its_element": {"Y 4d": 0.44, "Ni 3d": 0.72, "Rh 4d": 1.46}}, "structure": {"cell": {"a": 4.98, "c": 24.829}, "sites": [["Y", "3a", 0, 0, 0], ["Y", "6c", 0, 0, 0.139], ["Ni", "3b", 0, 0, 0.5], ["Ni", "18h", 0.1667, 0.8333, 0.2487], ["Rh", "6c", 0, 0, 0.3322]], "relaxed_in": "r²SCAN", "starting_structure": "a calculated one from the Alexandria database"}, "ground_state": {"method": "r²SCAN", "program": "our DFT code", "energy_above_hull_meV_per_atom": 71, "magnetic_order": "ferromagnetic", "kind_of_order_is_decided_in_this_method": false}, "notes_on_the_results": {"notes": ["Within 1.5 eV of the Fermi level the density of states, per eV and atom and averaged over about 0.1 eV, is highest (2.48) at −1.05 eV. Within 1.5 eV of the Fermi level it is lowest (0.47) at +0.70 eV.", "The remaining notes are on the crystal's structure and ground state.", "The magnetic order is undecided, since the lowest states are too close to rank with confidence. DFT often gives a metal weak moments that the real one lacks, so this one's may not be real.", "The ground state leaves out spin–orbit coupling, which is strong on Rh, and can change or remove the moments, and with them the order and any gap."]}, "run_times": {"this_property": ["Our DFT code, r²SCAN single point with density of states (12 atoms, 9×9×9 k-mesh, 16×16×16 k-mesh for the density of states, spin-polarised): 1.7 min on 16 vCPUs (AMD EPYC)."]}}